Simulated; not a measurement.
{"formula": "Nb3V(PO4)6", "space_group": "P1", "property": "orbital make-up of the electronic states", "method": {"name": "r²SCAN+U (U = 1 eV on V), with Löwdin's projections of the states", "program": "our DFT code", "known_error": "In our tests on eleven compounds of Cr to Ni, VASP's U, which acts on other orbitals than our DFT code's, gave the d states 1 to 9 points more of the valence edge, in one made the lowest empty state another band's, and moved the d states' centre up by up to 0.4 eV and the anion's p down by up to 0.6 in the five where those were compared, while another choice of orbitals often changes a share by 10 to 60% of itself."}, "notes": ["Our DFT code projects the states on free atoms' orbitals, made orthogonal by Löwdin's method, and our own script averages over energy, so counts and shares are approximate.", "A shell's centre is the mean energy of the middle 80% of its filled states, over all its element's atoms, and its marks are the means around their 10% and 90% points. Its count includes its share of the bonds, so a formally empty shell has one too.", "What a shell has below the lowest energy that is counted, as in the 2s bands of N, O and F, is left out, so its count can be short.", "Energies are from the valence-band top, and states are counted down to −12 eV. A shell may have gaps between its marks, so its centre is a mean and needn't be a level. Weight in a distant band can pull a mark far out, and the centre too.", "The U lowers the filled states of the shell that it acts on and raises the empty ones, so these figures depend on its size.", "The shares of the highest filled and the lowest empty state are means over any states that are degenerate with them. Those within 0.3 eV can differ, since a flatter band nearby can outweigh that state.", "The rest of the states lies in shells that aren't named, such as most elements' outer s, or in no orbital, as between the atoms. Most metals' empty p shells aren't projected on, so their neighbours' counts and shares take in part of that weight.", "The remaining notes are on the crystal's structure and ground state.", "In our tests on oxides, the gap in r²SCAN with a U missed measured ones by 0.5 eV on average, and was about as often too wide as too narrow.", "r²SCAN+U can choose the wrong magnetic order, or give one to a crystal that really has none.", "With a U, an order of the d orbitals can distort a crystal far more than it really does."], "caution": "The crystal's structure or ground state is in some doubt; see the notes after the results.", "values": {"filled_shells": {"Nb 4d": {"electrons_per_atom": 2.5, "centre_eV": -6.55, "lower_mark_eV": -10.3, "upper_mark_eV": -3.8}, "V 3d": {"electrons_per_atom": 3.0, "centre_eV": -2.27, "lower_mark_eV": -7.1, "upper_mark_eV": 0.0}, "P 3p": {"electrons_per_atom": 1.0, "centre_eV": -7.06, "lower_mark_eV": -8.9, "upper_mark_eV": -4.0}, "O 2p": {"electrons_per_atom": 5.0, "centre_eV": -4.84, "lower_mark_eV": -8.6, "upper_mark_eV": -2.4}}, "shares_within_0.3_eV_of_the_valence_band_top_percent": {"V 3d": 74, "O 2p": 20, "P 3p": 2, "Nb 4d": 1, "the rest": 2}, "shares_within_0.3_eV_of_the_conduction_band_bottom_percent": {"Nb 4d": 63, "O 2p": 18, "V 3d": 7, "P 3p": 5, "the rest": 6}, "shares_of_the_highest_filled_state_percent": {"V 3d": 74, "O 2p": 22, "P 3p": 2, "Nb 4d": 1, "the rest": 2}, "shares_of_the_lowest_empty_state_percent": {"Nb 4d": 57, "V 3d": 17, "O 2p": 14, "P 3p": 6, "the rest": 6}, "other_spins_edge_below_the_valence_band_top_eV": 1.93, "other_spins_edge_above_the_conduction_band_bottom_eV": 0.03, "top_and_bottom_have_opposite_spins": false}, "structure": {"cell": {"a": 8.654, "b": 8.657, "c": 8.932, "alpha": 61.06, "beta": 61.07, "gamma": 60.02}, "sites": [["Nb", "1a", 0, 0, 0], ["Nb", "1a", 0.215, 0.2179, 0.3508], ["Nb", "1a", 0.7167, 0.7195, 0.8455], ["V", "1a", 0.5015, 0.5002, 0.4964], ["P", "1a", 0.1128, 0.3921, 0.6725], ["P", "1a", 0.3263, 0.8846, 0.1798], ["P", "1a", 0.3902, 0.8229, 0.6735], ["P", "1a", 0.6091, 0.3282, 0.1791], ["P", "1a", 0.821, 0.1144, 0.6724], ["P", "1a", 0.8832, 0.6093, 0.1812], ["O", "1a", 0.0587, 0.4291, 0.2041], ["O", "1a", 0.0677, 0.2272, 0.8414], ["O", "1a", 0.1197, 0.3668, 0.5096], ["O", "1a", 0.1433, 0.9394, 0.1466], ["O", "1a", 0.2291, 0.8602, 0.8458], ["O", "1a", 0.2893, 0.4035, 0.65], ["O", "1a", 0.3088, 0.0565, 0.2083], ["O", "1a", 0.3458, 0.7117, 0.3399], ["O", "1a", 0.3597, 0.0059, 0.5132], ["O", "1a", 0.4005, 0.6601, 0.6482], ["O", "1a", 0.4267, 0.3088, 0.2092], ["O", "1a", 0.4909, 0.8618, 0.0052], ["O", "1a", 0.572, 0.7884, 0.6977], ["O", "1a", 0.6063, 0.346, 0.3385], ["O", "1a", 0.6382, 0.4949, 0.0062], ["O", "1a", 0.6525, 0.2885, 0.6553], ["O", "1a", 0.7149, 0.5977, 0.346], ["O", "1a", 0.771, 0.1469, 0.1431], ["O", "1a", 0.7879, 0.9415, 0.6984], ["O", "1a", 0.8548, 0.6422, 0.0096], ["O", "1a", 0.8655, 0.0657, 0.8407], ["O", "1a", 0.9356, 0.773, 0.1461], ["O", "1a", 0.9408, 0.5717, 0.7011], ["O", "1a", 0.9996, 0.127, 0.5076]], "relaxed_in": "r²SCAN+U (U = 1 eV on V)", "starting_structure": "a calculated one from the Materials Project"}, "ground_state": {"method": "r²SCAN+U", "program": "our DFT code", "energy_above_hull_meV_per_atom": 0, "magnetic_order": "ferromagnetic", "kind_of_order_is_decided_in_this_method": false}, "notes_on_the_results": {"notes": ["The remaining notes are on the crystal's structure and ground state.", "The crystal's structure is within 0.1 Å of space group R3.", "The crystal's relaxation began in space group R3 with 34 atoms in the primitive cell, and didn't keep that symmetry.", "The magnetic order is undecided, since the lowest states are too close to rank with confidence. The spins lie 8.7 Å or more apart and hardly couple, so they would be paramagnetic at all but the lowest temperatures.", "The electrons with a U may settle in several states, and this is the lowest that a search found in this cell."]}, "run_times": {"this_property": ["Our DFT code, r²SCAN+U single point with density of states (34 atoms, 4×4×4 k-mesh, 8×8×8 k-mesh for the density of states, spin-polarised): 23 min on 16 vCPUs (AMD EPYC)."]}}